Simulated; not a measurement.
{"formula": "TiAuZn4", "space_group": "P6/mmm", "property": "electric field gradients and quadrupole couplings", "method": {"name": "r²SCAN", "program": "dft", "known_error": "These runs use the DFT code's usual PAW data, as the ground state did."}, "notes": ["The gradients are for atoms at rest. Vzz is the tensor's principal value of largest size. A coupling is the size of eQVzz/h, for the isotope's tabulated quadrupole moment Q (Stone, IAEA, INDC(NDS)-0833, 2021).", "Spin–orbit coupling is left out, which can move the gradients at and beside Au. In our tests it moved some heavy elements' by next to nothing, and Bi's in Bi₂Se₃ by over half.", "The gradients are those of the magnetic state, whose order, uneven filling of the orbitals or slight distortion can give a site a gradient or an asymmetry that the structure's symmetry forbids. Where it makes a site's atoms differ, the largest is given. An NQR line leaves out the hyperfine field of that order, which would split it."], "caution": "Some of these results are doubtful; see the notes after them.", "structure": {"cell": {"a": 4.263, "c": 5.708}, "sites": [["Ti", "1a", 0, 0, 0], ["Au", "1b", 0, 0, 0.5], ["Zn", "4h", "1/3", "2/3", 0.2425]], "relaxed_in": "r²SCAN", "starting_structure": "a calculated one from the Alexandria database"}, "values": {"sites": {"Ti": {"Vzz_1e21_V_per_m2": -3.86, "asymmetry": 0.18, "isotope": "49Ti", "quadrupole_coupling_size_MHz": 23.1, "highest_NQR_line_MHz": 4.93}, "Au": {"Vzz_1e21_V_per_m2": -21.0, "asymmetry": 0.01, "Vzz_axis": "along c (towards a neighbouring Ti)", "isotope": "197Au", "quadrupole_coupling_size_MHz": 278, "highest_NQR_line_MHz": 139}, "Zn": {"Vzz_1e21_V_per_m2": 4.85, "asymmetry": 0.05, "isotope": "67Zn", "quadrupole_coupling_size_MHz": 14.3, "highest_NQR_line_MHz": 4.29}}}, "ground_state": {"method": "r²SCAN", "program": "dft", "energy_above_hull_meV_per_atom": 30, "magnetic_order": "antiferromagnetic"}, "notes_on_the_results": {"notes": ["By Löwdin's projections in the DFT code, Au's d orbitals hold 9.72 electrons, and dxy + dx²−y² − (dxz + dyz)/2 − dz² is +0.05, with z along the axis of Vzz. These counts move charge from anions to cations, so they compare only between sites with like neighbours, and to about 0.03 electron. A positive imbalance makes Vzz more positive, but uneven p orbitals, which aren't counted, often outweigh it.", "The gradient at Au is less sure than the known error says. Those of linear gold(I) were 11 to 38% too small, and those of square-planar gold(III) up to 1.9 mm/s off, most of all where the measured one is near zero.", "At Ti and Zn, a coarser mesh of k-points may change the gradient by up to a quarter, or by 0.04 × 10²¹ V/m² where it is small.", "The remaining notes are on the crystal's structure and ground state.", "Only some starts reach its moments, and DFT often gives such a metal moments that the real one lacks, so this one's may not be real."]}, "run_times": {"this_property": ["r²SCAN single point with electric field gradients (12 atoms, 1,056 k-points, spin-polarised): 42 s on 16 vCPUs (Intel Xeon).", "r²SCAN single point with electric field gradients on a coarser k-mesh as a check (12 atoms, 480 k-points, spin-polarised): 2.6 min on 4 vCPUs (Intel Xeon).", "r²SCAN single point (12 atoms, 648 k-points, spin-polarised): 52 s on 16 vCPUs (AMD EPYC).", "Together these used 36 vCPU-minutes."]}}